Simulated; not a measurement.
{"formula": "Li4Ta3NbO12", "space_group": "R3", "property": "surface energy and band edges", "of": {"face": "(1 0 -1 4)", "terminations": ["4 O, with Ta3Nb at 0.61 Å beneath it as cut", "4 Li, with 4 O at 0.33 Å beneath it as cut"]}, "method": {"name": "r²SCAN on a slab", "program": "dft"}, "notes": ["The cut breaks 21.3 Li–O (2.03 to 2.29 Å), 5.3 Ta–O (2.08 to 2.09 Å) and 1.8 Nb–O (2.09 Å) bonds per nm², for the two new faces together.", "The slab's two sides differ, so its energy and stress are their means, and any pair of numbers is in the order of the terminations.", "The slab is bare and stoichiometric. A learned potential (PET-OMat) chose its cut.", "The values leave out spin–orbit coupling.", "The remaining notes are on the crystal's structure and ground state.", "In a wide-gap oxide of Ti, V, Nb, Ta, Mo or W, the gap in r²SCAN is typically 0 to 15% below the measured edge of absorption, by our tests."], "caution": "Some of these results are doubtful; see the notes after them.", "structure": {"cell": {"a": 5.136, "c": 27.638}, "sites": [["Li", "3a", 0, 0, 0], ["Li", "3a", 0, 0, 0.2489], ["Li", "3a", 0, 0, 0.4987], ["Li", "3a", 0, 0, 0.7482], ["Ta", "3a", 0, 0, 0.1405], ["Ta", "3a", 0, 0, 0.3905], ["Ta", "3a", 0, 0, 0.8904], ["Nb", "3a", 0, 0, 0.6402], ["O", "9b", 0.0459, 0.7025, 0.3567], ["O", "9b", 0.0469, 0.3439, 0.1067], ["O", "9b", 0.0469, 0.3436, 0.6066], ["O", "9b", 0.0471, 0.703, 0.8567]], "relaxed_in": "r²SCAN", "starting_structure": "an ordered model of a disordered alloy, made by putting other elements into a structure from the Materials Project or the Crystallography Open Database and relaxing it with the learned potential PET-OMat", "slab": {"atoms": 100, "thickness_A": 18.7, "surface_cell": {"a": 5.14, "b": 10.96, "gamma": 90.0}}}, "values": {"mean_surface_energy_J_per_m2": null, "ionisation_energy_eV": null, "electron_affinity_eV": null}, "ground_state": {"method": "r²SCAN", "program": "dft", "energy_above_hull_meV_per_atom": 1, "magnetic_order": "none"}, "notes_on_the_results": {"notes": ["As cut, the slab has an electric field inside, from a polar cut or from charge that passes between its sides, and it wasn't relaxed. Another termination of this face needn't have one. Such a field tilts a slab's levels, and makes its energy depend on its thickness. So its figures are unreliable, and none is given as a value."], "on_the_method": {"known_error": "None applies, since it gives no value."}}, "run_times": {"this_property": ["The learned potential PET-OMat, first guess at the structure, which DFT may not use (20 atoms): 8 s on 4 vCPUs (AMD EPYC).", "The learned potential PET-OMat, screening and relaxations of candidate slabs, 7 runs: from 2.2 min (at most 128 atoms, 1 face) to 15 min (at most 128 atoms, 14 faces) on 16 vCPUs, summing to 43 min.", "r²SCAN single point, 24 runs: from 11 s (60 atoms, 3 k-points, cell with vacuum) to 11 min (160 atoms, 44 k-points, cell with vacuum) on 16 vCPUs (AMD EPYC), summing to 61 min.", "r²SCAN single point, 5 runs (20 atoms): from 17 s (56 k-points) to 25 s (72 k-points) on 4 vCPUs (AMD EPYC), summing to 1.9 min.", "r²SCAN relaxation in a fixed cell, 2 runs (8 k-points, cell with vacuum): 51 s (60 atoms, 9 steps) and 2.2 min (100 atoms, 11 steps) on 16 vCPUs (AMD EPYC).", "r²SCAN single point with band energies (100 atoms, 8 k-points, bands at 22 k-points, cell with vacuum): 1.9 min on 16 vCPUs (AMD EPYC).", "r²SCAN single point with band energies (20 atoms, 32 k-points, bands at 1 k-point): 8 s on 4 vCPUs (AMD EPYC).", "HSE06 single point with band energies (20 atoms, 32 k-points, bands at 4 k-points): 25 s on 16 vCPUs (AMD EPYC).", "HSE06 single point (60 atoms, 3 k-points, cell with vacuum): 6.6 min on 16 vCPUs (AMD EPYC).", "Together these used 31 vCPU-hours.", "These runs were for 7 cuts of its faces together."]}}